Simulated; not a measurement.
{"formula": "LaY2Ru", "space_group": "Cmcm", "property": "orbital make-up of the electronic states", "method": {"name": "r²SCAN, with Löwdin's projections of the states", "program": "our DFT code", "known_error": "In our tests on 61 crystals, our DFT code and VASP agreed within 0.05 eV on a centre and 1 point on a share nine times in ten, but another choice of orbitals often changes a share by 10 to 60% of itself, and typically moves a centre by 0.1 eV, or by 0.3 for an early metal's d and 0.7 for a metal's p."}, "notes": ["Our DFT code projects the states on free atoms' orbitals, made orthogonal by Löwdin's method, and our own script averages over energy, so counts and shares are approximate.", "A shell's centre is the mean energy of the middle 80% of its filled states, over all its element's atoms, and its marks are the means around their 10% and 90% points. Its count includes its share of the bonds, so a formally empty shell has one too.", "Energies are from the Fermi level, and states are counted down to −12 eV, or −17 for La 5d and Y 4d. A shell may have gaps between its marks, so its centre is a mean and needn't be a level. Weight in a distant band can pull a mark far out, and the centre too.", "Densities of states are of both spins, and are converged to about 5%, except beside narrow peaks and in dips. Those at the Fermi level are averaged over about 0.1 eV, so beside a steep edge they take in its tail.", "The rest of the states lies in shells that aren't named, such as most elements' outer s, or in no orbital, as between the atoms. Most metals' empty p shells aren't projected on, so their neighbours' counts and shares take in part of that weight.", "The d shells of La and Y are wide enough to take in part of the neighbours' states, so their weight in the filled states and at the Fermi level can be too high.", "The f shell of La is empty in the free atom, so its count is mixed in from other states, and its weight in the filled states and at the Fermi level depends much on the projection."], "caution": "The crystal's structure or ground state is in some doubt; see the notes after the results.", "values": {"filled_shells": {"La 5d": {"electrons_per_atom": 2.4, "centre_eV": -1.74, "lower_mark_eV": -3.0, "upper_mark_eV": -0.3}, "La 4f": {"electrons_per_atom": 0.2, "centre_eV": -1.66, "lower_mark_eV": -2.8, "upper_mark_eV": -0.3}, "Y 4d": {"electrons_per_atom": 1.9, "centre_eV": -1.56, "lower_mark_eV": -2.8, "upper_mark_eV": -0.3}, "Ru 4d": {"electrons_per_atom": 7.5, "centre_eV": -2.14, "lower_mark_eV": -2.9, "upper_mark_eV": -1.2}}, "states_at_the_fermi_level_per_eV_per_atom": 0.96, "mean_states_per_eV_per_atom_in_ranges_from_the_fermi_level": {"−1.5 to 0 eV": 0.81, "−0.3 to 0 eV": 0.73, "0 to 0.3 eV": 1.15, "0 to 1.5 eV": 1.28}, "shares_at_the_fermi_level_percent": {"Y 4d": 47, "La 5d": 27, "Ru 4d": 9, "La 4f": 3, "the rest": 15}, "states_at_the_fermi_level_per_eV_per_atom_of_its_element": {"La 5d": 1.05, "La 4f": 0.1, "Y 4d": 0.9, "Ru 4d": 0.33}}, "structure": {"cell": {"a": 3.875, "b": 12.397, "c": 9.556}, "sites": [["La", "4c", 0, 0.0831, 0.25], ["Y", "8f", 0, 0.3533, 0.0749], ["Ru", "4c", 0, 0.737, 0.25]], "relaxed_in": "r²SCAN", "starting_structure": "a calculated one from the Alexandria database"}, "ground_state": {"method": "r²SCAN", "program": "our DFT code", "energy_above_hull_meV_per_atom": 38, "magnetic_order": "ferromagnetic", "kind_of_order_is_decided_in_this_method": false}, "notes_on_the_results": {"notes": ["Within 1.5 eV of the Fermi level the density of states, per eV and atom and averaged over about 0.1 eV, is highest (1.47) at +0.80 eV. Within 1.5 eV of the Fermi level it is lowest (0.66) at −0.20 eV.", "The remaining notes are on the crystal's structure and ground state.", "Another structure of this formula, one from Alexandria in space group Pnma, lies 38 meV per atom below the crystal.", "The magnetic order is undecided, since a rougher run with opposed spins, which are slight within the atomic spheres, ended near or below parallel spins and wasn't followed up. DFT often gives a metal weak moments that the real one lacks, so this one's may not be real."]}, "run_times": {"this_property": ["Our DFT code, r²SCAN single point with density of states (8 atoms, 400 k-points, 2,268-point k-mesh for the density of states, spin-polarised): 67 s on 16 vCPUs (AMD EPYC)."]}}